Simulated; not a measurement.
{"formula": "Ag2CdSnTe3S", "space_group": "Cm", "property": "Seebeck coefficient against doping and temperature", "of": {"carriers": "electrons"}, "method": {"name": "Boltzmann equation at a constant relaxation time, on r²SCAN's bands with spin–orbit coupling and without rVV10", "program": "The DFT code and BoltzTraP2 26.3.1", "known_error": "In our tests on 18 doped crystals with gaps under 1 eV in r²SCAN, it missed 76 measured coefficients by 24 μV/K in the median, and nine in ten by under 100."}, "notes": ["BoltzTraP2 interpolated the bands from 447 k-points that symmetry leaves distinct, and misses further points near the edges by about 2 meV.", "The undoped values hang on the gap, and the coefficient above all on the assumption that electrons and holes have the same relaxation time. At 300 K they hold only for a perfect crystal, since a real one's defects can outnumber so few carriers.", "Each mass is that of one parabolic band with as many electrons and the same conductivity or Seebeck coefficient. Those are of the electrons alone, and count the undoped crystal's own among them.", "The values without an axis are for grains of all orientations side by side. In so low a symmetry the axes are the conductivity's principal ones, which are found anew at each doping and temperature.", "While one sign of carrier conducts, the coefficient depends on how the relaxation time changes with energy, and not on its length. The second set of values has scattering in proportion to the density of states, which in doped crystals missed measurements by more, nearly always falling short, and sometimes had the wrong sign.", "Doping only moves the Fermi level in the static crystal's bands, which is crude at 10²¹ per cm³. Phonon drag and polarons are left out, and whether the crystal can be so doped or so heated isn't calculated.", "The remaining notes are on the crystal's structure and ground state.", "The ground state's two gaps alone don't show whether spin–orbit coupling has inverted the bands.", "r²SCAN+rVV10 puts Cu's and Ag's filled d levels too high, so such a compound's gap is typically 0.6 to 1.1 eV too narrow, and can close."], "caution": "Some of these results are doubtful; see the notes after them.", "structure": {"cell": {"a": 8.717, "b": 8.92, "c": 7.634, "beta": 124.19}, "sites": [["Ag", "4b", 0, 0.2223, 0], ["Cd", "2a", 0.4851, 0, 0.4593], ["Sn", "2a", 0.0106, 0, 0.4704], ["Te", "2a", 0.6248, 0, 0.2001], ["Te", "4b", 0.1201, 0.2478, 0.7316], ["S", "2a", 0.1262, 0, 0.2415]], "relaxed_in": "r²SCAN+rVV10", "starting_structure": "a calculated one from the Open Quantum Materials Database"}, "values": {"net_doping_per_cm3": [1e+18, 1e+19, 1e+20, 1e+21], "seebeck_coefficient_microvolt_per_K": {"300 K": [-187, -74, -49, null], "600 K": [-151, -157, -97, null], "900 K": [-97, -160, -140, null]}, "seebeck_coefficient_with_scattering_by_density_of_states_microvolt_per_K": {"300 K": [-137, -6, 4, null], "600 K": [-149, -46, 16, null], "900 K": [-108, -78, 9, null]}, "seebeck_coefficient_by_axis_microvolt_per_K": {"best conducting": {"300 K": [-177, -70, -51, null], "600 K": [-72, -152, -100, null], "900 K": [5, -108, -144, null]}, "second": {"300 K": [-194, -75, -50, null], "600 K": [-184, -162, -102, null], "900 K": [-142, -212, -151, null]}, "third": {"300 K": [-194, -75, -45, null], "600 K": [-227, -156, -87, null], "900 K": [-207, -172, -123, null]}}, "conductivity_over_relaxation_time_1e18_per_ohm_m_s": {"300 K": [0.26, 1.9, 9.9, null], "600 K": [0.47, 1.6, 9.2, null], "900 K": [1.4, 1.8, 8.2, null]}, "conductivity_over_relaxation_time_by_axis_1e18_per_ohm_m_s": {"best conducting": {"300 K": [0.3, 2.0, 11, null], "600 K": [0.57, 1.7, 10, null], "900 K": [1.8, 2.1, 8.9, null]}, "second": {"300 K": [0.24, 1.9, 9.7, null], "600 K": [0.43, 1.6, 9.2, null], "900 K": [1.2, 1.7, 8.4, null]}, "third": {"300 K": [0.23, 1.9, 9.2, null], "600 K": [0.41, 1.6, 8.4, null], "900 K": [1.1, 1.7, 7.2, null]}}, "undoped_seebeck_coefficient_microvolt_per_K": {"300 K": -164, "600 K": -108, "900 K": -85}, "undoped_seebeck_coefficient_with_scattering_by_density_of_states_microvolt_per_K": {"300 K": -324, "600 K": -167, "900 K": -111}, "undoped_seebeck_coefficient_by_axis_microvolt_per_K": {"best conducting": {"300 K": -33, "600 K": 0, "900 K": 22}, "second": {"300 K": -244, "600 K": -159, "900 K": -135}, "third": {"300 K": -326, "600 K": -227, "900 K": -204}}, "undoped_conductivity_over_relaxation_time_1e18_per_ohm_m_s": {"300 K": 0.026, "600 K": 0.39, "900 K": 1.3}, "undoped_conductivity_over_relaxation_time_by_axis_1e18_per_ohm_m_s": {"best conducting": {"300 K": 0.037, "600 K": 0.51, "900 K": 1.7}, "second": {"300 K": 0.021, "600 K": 0.35, "900 K": 1.2}, "third": {"300 K": 0.019, "600 K": 0.32, "900 K": 1.1}}, "undoped_carriers_of_each_sign_per_cm3": {"300 K": 7.4e+16, "600 K": 1.6e+18, "900 K": 7.9e+18}, "fermi_level_above_the_conduction_band_bottom_eV": {"300 K": [0.02, 0.15, 0.35, null], "600 K": [0.0, 0.11, 0.32, null], "900 K": [0.02, 0.07, 0.28, null]}, "conductivity_mass_in_electron_masses": {"300 K": [0.11, 0.15, 0.29, null], "600 K": [0.15, 0.18, 0.31, null], "900 K": [0.22, 0.23, 0.35, null]}, "seebeck_mass_in_electron_masses": {"300 K": [0.087, 0.12, 0.35, null], "600 K": [0.12, 0.16, 0.37, null], "900 K": [0.21, 0.23, 0.4, null]}, "highest_power_factor_over_relaxation_time_1e10_W_per_m_K2_s": {"300 K": 2.9, "600 K": 9.9, "900 K": 19}, "doping_at_that_power_factor_per_cm3": {"300 K": 3e+20, "600 K": 3e+20, "900 K": 3e+20}, "seebeck_coefficient_at_that_power_factor_microvolt_per_K": {"300 K": -39, "600 K": -72, "900 K": -100}, "with_a_coefficient_of_at_least_100_microvolt_per_K": {"highest_power_factor_over_relaxation_time_1e10_W_per_m_K2_s": {"300 K": 0.97, "600 K": 8.3}, "doping_at_that_power_factor_per_cm3": {"300 K": 2e+18, "600 K": 9e+19}, "seebeck_coefficient_at_that_power_factor_microvolt_per_K": {"300 K": -129, "600 K": -101}}, "gap_of_these_bands_eV": 0.18}, "ground_state": {"method": "r²SCAN+rVV10", "program": "dft", "energy_above_hull_meV_per_atom": 53, "magnetic_order": "none"}, "notes_on_the_results": {"notes": ["The undoped crystal's own electrons and holes change the coefficient by 10 μV/K or more up to 10¹⁸ per cm³ at 600 K and up to 10¹⁹ at 900 K, and the second set's often at heavier doping and lower temperature too. Those values hang on the gap, and on giving electrons and holes the same relaxation time. r²SCAN usually makes a gap too narrow. HSE06 gives these bands a gap of 0.57 eV.", "The bands have a gap of 0.18 eV, against a gap of 0.26 eV without spin–orbit coupling.", "Within 0.3 eV of their bottom, the conduction bands have minima at Γ (one valley) and at the zone-boundary point k = (1, 0, −0.5) (one valley, 0.21 eV higher). Here k is in the reciprocal axes of the conventional cell. Valleys with a barrier of under 15 meV between them count as one.", "A null Seebeck coefficient at one doping is where the Fermi level would lie over 0.5 eV beyond the gap, which wasn't calculated.", "The highest power factor is sought among the dopings of 10¹⁷ to 10²¹ per cm³ that give the coefficient the carriers' own sign, and leave the Fermi level within 0.5 eV of the gap. At 300 and 600 K its coefficient is under 100 μV/K in size, so the carriers' own conduction of heat would leave a poor thermoelectric."]}, "run_times": {"this_property": ["r²SCAN single point, 2 runs (8 atoms): 11 s (36 k-points) and 27 s (144 k-points) on 4 vCPUs (AMD EPYC).", "r²SCAN single point with band energies (8 atoms, 100 k-points, bands at 146 k-points): 21 s on 16 vCPUs (AMD EPYC).", "r²SCAN single point with band energies, 3 runs (8 atoms, 100 k-points): from 24 s (bands at 13 k-points) to 29 s (bands at 30 k-points) on 4 vCPUs (AMD EPYC), summing to 78 s.", "r²SCAN+SOC single point with band energies, 4 runs (8 atoms, 75 k-points): from 36 s (bands at 57 k-points) to 1.8 min (bands at 230 k-points) on 16 vCPUs (AMD EPYC), summing to 4.3 min.", "BoltzTraP2, band interpolation and Boltzmann transport (8 atoms, 8 bands, 447 irreducible k-points): 23 s on 4 vCPUs (AMD EPYC).", "BoltzTraP2, band interpolation and search for valleys (8 atoms, 8 bands, 447 irreducible k-points): 19 s on 4 vCPUs (AMD EPYC).", "Together these used 84 vCPU-minutes."]}}